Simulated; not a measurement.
{"material": "amorphous SiO₂/largely crystalline HfO₂ with an oxide layer of 50% Gd and 50% Ge", "family": "dipole layers between amorphous silica and largely crystalline hafnia", "design": {"dopant": "Ge", "codopant": "Gd", "share": 50}, "added_cations_1e14_per_cm2": {"Gd": 3.63, "Ge": 3.63}, "method": "Learned potentials made this structure. NEP89 quenched the two films, and PET-MAD relaxed them, and then, with every mass set to 25 u, melted the middle of the stack at 5000 K, held it at 3200 K for 4.5 ps, cooled it to 1400 K in 9 ps and then to 100 K, and relaxed it. r²SCAN in VASP at 420 eV (PAW, Γ point, dipole correction) then relaxed it for up to 12 steps, towards 0.12 eV/Å. Atoms tagged 0 stayed where the potentials put them, and those tagged 2 moved as one body. A threshold shift is the vacuum step of a blank, which is the same stack with a layer of HfO₂, less this stack's. The learned potential is poor for open 4f shells, so it melted Y in place of Gd, and only the DFT relaxation tells the two apart. There Gd is trivalent, with its 4f electrons held in the core, so their levels are left out of the gap. Our DFT code has no PAW file of Eu, Gd or Yb with 4f in the core, so VASP calculated these cells. The undoped ones are our DFT code's.", "check_against_measurements": "This method missed its check: for six elements, differences between mean shifts were 0.32 V off, where 0.25 was allowed and predicting no change gives 0.44. That supports a large change's direction, and not its size. The other quantities are unchecked. Measured with Gd alone, in other stacks: about −0.35 V from a cap of unknown dose, though +0.11 V without the gate's silicon overlayer (Caraveo-Frescas et al., Applied Physics Letters, 2012). No measured shift was compared for Ge.", "limits": "There is no silicon channel, gate metal or fixed charge, and the layer was put at the interface by hand. The potentials have no explicit long-range electrostatics. PET-MAD's energies favour large dipoles more than r²SCAN's do, so it probably exaggerates differences between layers. The slab's free faces can set its gap. The melt's height is fixed by an assumed volume for each oxide, which the added thickness mostly repeats.", "note": "This is one small glass. Its step scatters from glass to glass by 0.6 to 1.2 V, depending on the layer, so only the mean of many is a prediction. A state's shares are of its weight inside VASP's PAW spheres, and another division would give other shares.", "zero_of_the_shifts": "The blank only adds HfO₂ to HfO₂, which should shift nothing, yet its vacuum step lies 0.26 ± 0.05 V from that of the stack with no layer, for an unknown cause. So the zero of these shifts is unsure by about that much, and those from the blank were mostly more negative than the measured ones.", "threshold_shift_of_all_cells_V": {"mean": -0.28, "standard_error": 0.069, "cells": 125, "mean_from_the_stack_with_no_layer": -0.024}, "r2SCAN": {"vacuum_step_hafnia_less_silica_eV": -1.456, "slab_gap_eV": 3.884, "highest_filled_state_shares": {"Si": 0.0, "O": 0.94, "Hf": 0.0, "Ge": 0.0, "Gd": 0.06}, "lowest_empty_state_shares": {"Si": 0.02, "O": 0.41, "Hf": 0.29, "Ge": 0.22, "Gd": 0.07}, "threshold_shift_V": -0.626, "largest_force_left_eV_per_angstrom": 0.082, "dopants": {"Gd": {"effective_coordination_number": 5.04, "oxygen_bond_angstrom": 2.291, "share_of_its_oxygens_on_Si": 0.33, "share_of_its_oxygens_on_Hf": 0.61}, "Ge": {"effective_coordination_number": 3.98, "oxygen_bond_angstrom": 1.758, "share_of_its_oxygens_on_Si": 0.2, "share_of_its_oxygens_on_Hf": 0.6}}, "Si_O_Si_bridges": 43, "oxygens_on_one_Si": 10, "O_O_bonds": 0}, "structure_from_the_learned_potentials": {"cell_angstrom": [10.5, 10.5, 29.0], "elements": "Si Si Si O O Si O Si O O O O O Si O Si O Si O O O Si O O Si O O O O O Si Si Si O Si Si O Si O O O O Si O Si O O O O O Si Si O O O Si Si O O O Si O O Si O O O O O O O O Hf O O O Hf O O O O O O O O O O O Hf Hf O O O O Hf O Hf Hf Hf Hf Hf O O O O Hf O Hf O Hf Hf O O O O Hf O O Hf O Hf Hf Hf O O Hf Hf O Hf Hf O O O O Hf O O O O O O O O O O O O Ge O O O O O Gd Ge Ge Gd Gd O O Ge O O O Gd O", "tags": "1000001001111010101000100000111111001100000110100011111111101111011010001222122122122221111112211121212112121222112111222112211122122121112212211111111111111111111111", "positions_angstrom": [[4.123, 6.01, 11.747], [4.351, 6.326, 8.731], [2.448, 8.462, 7.882], [2.838, 4.144, 6.042], [7.627, 9.33, 5.184], [5.653, 1.527, 7.632], [5.126, 0.791, 8.914], [7.677, 0.293, 5.879], [6.146, 0.677, 6.312], [0.376, 4.45, 12.355], [4.869, 6.861, 15.216], [3.748, 6.384, 10.232], [9.522, 6.167, 14.218], [7.079, 5.138, 5.985], [5.973, 9.472, 13.275], [1.261, 4.443, 6.292], [1.922, 4.174, 10.229], [0.442, 7.311, 6.233], [4.9, 9.625, 10.816], [1.574, 8.473, 6.499], [0.241, 3.421, 5.491], [9.214, 2.897, 5.807], [8.084, 4.69, 11.701], [8.537, 1.519, 5.148], [8.112, 7.9, 5.815], [5.745, 7.101, 8.573], [7.882, 7.853, 7.435], [10.353, 6.924, 7.684], [9.874, 3.741, 10.032], [10.002, 10.229, 11.665], [0.056, 7.582, 9.173], [8.964, 10.016, 10.454], [7.284, 6.087, 11.435], [0.224, 6.17, 9.975], [7.291, 6.694, 8.425], [4.309, 4.074, 6.721], [7.48, 9.716, 10.992], [7.963, 6.57, 14.095], [3.362, 9.729, 8.23], [4.557, 2.524, 7.033], [8.149, 4.062, 5.423], [8.451, 0.153, 7.297], [8.473, 1.536, 8.165], [9.46, 8.652, 9.667], [4.046, 10.398, 9.657], [7.405, 5.312, 7.576], [1.452, 8.388, 9.164], [3.285, 7.091, 7.797], [7.002, 2.208, 8.235], [9.685, 7.836, 5.38], [6.143, 10.191, 11.832], [9.493, 3.87, 11.603], [7.767, 6.532, 9.955], [3.238, 4.728, 12.322], [9.031, 2.614, 12.492], [0.387, 9.888, 12.973], [2.735, 1.064, 12.152], [9.005, 0.914, 9.583], [1.93, 10.261, 12.614], [4.376, 4.826, 8.155], [1.877, 3.968, 11.821], [5.72, 5.632, 11.638], [1.773, 2.4, 12.212], [0.598, 4.663, 9.439], [0.984, 4.418, 7.912], [3.086, 0.869, 10.566], [6.265, 1.302, 12.056], [9.368, 2.627, 7.405], [10.399, 0.233, 14.232], [7.318, 6.586, 5.25], [1.026, 5.926, 5.654], [5.529, 4.662, 5.795], [2.002, 8.452, 17.173], [3.858, 6.323, 22.029], [6.346, 1.076, 23.788], [3.859, 9.822, 22.031], [6.26, 2.905, 19.546], [6.388, 6.323, 21.832], [1.141, 6.319, 21.853], [7.298, 2.228, 17.866], [6.345, 4.574, 23.786], [3.546, 1.069, 23.849], [2.845, 9.473, 18.744], [8.786, 8.071, 23.852], [1.1, 4.569, 23.809], [6.346, 8.079, 23.782], [9.115, 2.816, 22.037], [7.433, 7.69, 18.757], [6.542, 9.568, 19.58], [6.022, 5.319, 15.868], [0.289, 8.117, 20.195], [10.296, 4.48, 20.179], [0.291, 7.937, 16.088], [6.388, 9.83, 21.828], [2.397, 6.32, 23.432], [5.311, 5.864, 17.869], [0.87, 6.233, 19.663], [1.132, 2.804, 19.828], [10.233, 1.068, 22.332], [1.094, 10.044, 19.737], [7.638, 9.821, 23.416], [8.299, 10.063, 19.077], [1.142, 9.821, 21.851], [7.789, 10.158, 16.248], [2.28, 4.569, 19.787], [2.397, 2.818, 23.432], [2.445, 1.285, 19.67], [10.23, 4.568, 22.334], [3.198, 1.009, 16.685], [7.638, 6.32, 23.419], [2.397, 9.82, 23.433], [9.115, 9.819, 22.035], [2.284, 6.756, 18.243], [0.418, 8.279, 13.199], [6.39, 2.819, 21.829], [3.992, 0.7, 18.426], [5.469, 1.013, 20.07], [10.444, 1.154, 20.218], [7.638, 2.817, 23.418], [3.546, 8.07, 23.848], [4.977, 4.572, 22.313], [3.74, 4.771, 18.483], [6.396, 6.302, 19.622], [1.142, 2.814, 21.85], [3.861, 2.821, 22.033], [9.121, 4.461, 17.95], [3.86, 2.102, 15.185], [7.694, 4.997, 16.798], [4.976, 8.074, 22.31], [4.978, 1.072, 22.312], [3.098, 8.674, 15.445], [1.101, 8.071, 23.809], [8.784, 4.567, 23.85], [5.311, 7.943, 20.232], [10.231, 8.07, 22.334], [5.649, 1.046, 15.534], [5.468, 9.912, 17.909], [3.806, 1.413, 13.33], [1.102, 1.072, 23.809], [8.788, 1.067, 23.851], [0.469, 9.605, 17.896], [9.116, 6.32, 22.04], [3.544, 4.572, 23.847], [7.6, 4.5, 19.425], [5.153, 3.671, 15.127], [4.584, 2.878, 18.365], [7.455, 7.495, 15.325], [1.255, 3.671, 16.419], [9.962, 6.197, 18.219], [1.775, 2.65, 15.081], [8.039, 2.252, 15.076], [0.468, 3.084, 17.947], [10.168, 4.154, 15.919], [6.863, 2.897, 13.292], [0.377, 7.174, 14.532], [7.224, 1.319, 16.341], [10.151, 2.307, 14.325], [5.896, 9.173, 15.343], [1.902, 6.265, 14.577], [3.791, 7.251, 12.733], [3.365, 7.239, 14.431], [2.806, 4.339, 16.786], [7.71, 7.145, 12.572], [7.102, 5.174, 14.138], [8.957, 8.697, 17.49], [5.103, 4.593, 20.176]]}, "structure_after_r2SCAN": {"cell_angstrom": [10.5, 10.5, 29.0], "elements": "Si Si Si O O Si O Si O O O O O Si O Si O Si O O O Si O O Si O O O O O Si Si Si O Si Si O Si O O O O Si O Si O O O O O Si Si O O O Si Si O O O Si O O Si O O O O O O O O Hf O O O Hf O O O O O O O O O O O Hf Hf O O O O Hf O Hf Hf Hf Hf Hf O O O O Hf O Hf O Hf Hf O O O O Hf O O Hf O Hf Hf Hf O O Hf Hf O Hf Hf O O O O Hf O O O O O O O O O O O O Ge O O O O O Gd Ge Ge Gd Gd O O Ge O O O Gd O", "tags": "1000001001111010101000100000111111001100000110100011111111101111011010001222122122122221111112211121212112121222112111222112211122122121112212211111111111111111111111", "positions_angstrom": [[4.166, 5.82, 11.674], [4.351, 6.326, 8.731], [2.448, 8.462, 7.882], [2.838, 4.144, 6.042], [7.627, 9.33, 5.184], [5.653, 1.527, 7.632], [5.132, 0.783, 8.913], [7.677, 0.293, 5.879], [6.146, 0.677, 6.312], [0.408, 4.225, 12.285], [4.943, 6.422, 15.166], [3.73, 6.315, 10.217], [9.573, 5.81, 14.044], [7.079, 5.138, 5.985], [5.998, 9.253, 13.183], [1.261, 4.443, 6.292], [1.933, 4.007, 10.186], [0.442, 7.311, 6.233], [4.999, 9.419, 10.669], [1.574, 8.473, 6.499], [0.241, 3.421, 5.491], [9.214, 2.897, 5.807], [8.128, 4.554, 11.628], [8.537, 1.519, 5.148], [8.112, 7.9, 5.815], [5.745, 7.101, 8.573], [7.882, 7.853, 7.435], [10.353, 6.924, 7.684], [9.88, 3.659, 9.95], [10.149, 10.059, 11.593], [0.097, 7.52, 9.181], [9.032, 9.94, 10.422], [7.31, 5.933, 11.38], [0.281, 6.105, 9.978], [7.291, 6.694, 8.425], [4.309, 4.074, 6.721], [7.582, 9.564, 10.996], [8.021, 6.259, 14.034], [3.362, 9.729, 8.23], [4.557, 2.524, 7.033], [8.149, 4.062, 5.423], [8.451, 0.153, 7.297], [8.473, 1.536, 8.165], [9.481, 8.588, 9.605], [4.107, 10.31, 9.636], [7.405, 5.312, 7.576], [1.481, 8.346, 9.181], [3.285, 7.091, 7.797], [7.002, 2.208, 8.235], [9.685, 7.836, 5.38], [6.182, 9.975, 11.748], [9.505, 3.704, 11.524], [7.787, 6.474, 9.938], [3.303, 4.52, 12.234], [9.017, 2.402, 12.324], [0.47, 9.558, 12.91], [2.823, 0.876, 12.22], [9.008, 0.865, 9.58], [1.998, 10.086, 12.698], [4.376, 4.826, 8.155], [1.923, 3.762, 11.772], [5.752, 5.447, 11.522], [1.839, 2.207, 12.211], [0.621, 4.593, 9.437], [0.984, 4.418, 7.912], [3.166, 0.685, 10.638], [6.224, 1.086, 11.904], [9.368, 2.627, 7.405], [10.334, -0.236, 14.19], [7.318, 6.586, 5.25], [1.026, 5.926, 5.654], [5.529, 4.662, 5.795], [2.057, 7.758, 17.093], [4.059, 5.578, 21.895], [6.546, 0.331, 23.654], [4.059, 9.077, 21.897], [6.467, 2.217, 19.443], [6.588, 5.578, 21.697], [1.341, 5.574, 21.718], [7.631, 1.785, 17.742], [6.545, 3.829, 23.652], [3.746, 0.324, 23.715], [2.99, 8.791, 18.582], [8.986, 7.325, 23.718], [1.3, 3.824, 23.674], [6.546, 7.334, 23.647], [9.315, 2.071, 21.903], [7.582, 7.052, 18.677], [6.643, 8.882, 19.454], [6.141, 4.929, 15.822], [0.507, 7.378, 20.091], [10.472, 3.733, 20.089], [0.369, 7.402, 15.934], [6.588, 9.084, 21.693], [2.598, 5.575, 23.298], [5.388, 5.246, 17.798], [1.019, 5.497, 19.526], [1.226, 2.07, 19.696], [10.433, 0.322, 22.198], [1.299, 9.32, 19.639], [7.839, 9.076, 23.282], [8.327, 9.503, 18.903], [1.342, 9.076, 21.717], [7.888, 9.741, 16.072], [2.425, 3.803, 19.6], [2.597, 2.073, 23.297], [2.598, 0.61, 19.523], [10.43, 3.822, 22.2], [3.293, 0.465, 16.612], [7.838, 5.575, 23.284], [2.597, 9.075, 23.298], [9.315, 9.073, 21.901], [2.381, 6.024, 18.079], [0.576, 7.93, 13.03], [6.59, 2.074, 21.695], [4.129, 0.035, 18.286], [5.618, 0.317, 19.936], [10.614, 0.4, 20.105], [7.838, 2.072, 23.284], [3.746, 7.325, 23.714], [5.177, 3.827, 22.178], [3.921, 4.012, 18.381], [6.556, 5.632, 19.495], [1.343, 2.069, 21.716], [4.061, 2.076, 21.899], [9.175, 3.784, 17.802], [3.938, 1.77, 15.28], [7.818, 4.568, 16.726], [5.176, 7.329, 22.176], [5.178, 0.327, 22.178], [3.135, 8.211, 15.429], [1.302, 7.326, 23.675], [8.984, 3.822, 23.716], [5.449, 7.22, 20.12], [10.431, 7.325, 22.2], [5.717, 0.683, 15.603], [5.583, 9.231, 17.767], [3.916, 1.239, 13.365], [1.302, 0.326, 23.675], [8.988, 0.321, 23.716], [0.561, 8.89, 17.863], [9.316, 5.574, 21.906], [3.745, 3.826, 23.713], [7.739, 3.855, 19.344], [5.308, 3.296, 15.113], [4.844, 2.18, 18.205], [7.564, 7.129, 15.324], [1.317, 2.984, 16.346], [10.109, 5.455, 18.148], [1.823, 2.033, 14.966], [8.096, 1.87, 14.896], [0.524, 2.345, 17.818], [10.281, 3.619, 15.827], [6.836, 2.64, 13.193], [0.477, 6.763, 14.326], [7.385, 0.911, 16.197], [10.208, 1.883, 14.1], [5.922, 8.817, 15.27], [1.99, 5.823, 14.417], [3.885, 7.029, 12.708], [3.448, 6.828, 14.38], [2.991, 3.465, 16.672], [7.706, 6.942, 12.575], [7.153, 4.876, 14.058], [8.995, 8.16, 17.275], [5.268, 3.864, 20.044]]}, "run_times": ["melt and quench of 2 cells with the learned potential PET-MAD, 64 runs (166 atoms): 2,104 to 4,694 s each on 4 vCPUs (AMD EPYC, Intel Xeon).", "r²SCAN relaxation in VASP, 128 runs (166 atoms): 551 to 18,823 s each on 16 vCPUs (AMD EPYC, Intel Xeon).", "HSE06 single point in VASP, 4 runs (166 atoms): 1,430 to 2,333 s each on 16 vCPUs (AMD EPYC, Intel Xeon)."]}